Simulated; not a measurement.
{"formula": "LaNi", "space_group": "Pnma", "property": "Bader charges", "method": {"name": "r²SCAN, with Bader's analysis of the density", "program": "our DFT code", "known_error": "In our tests on over 100 crystals, our DFT code's and VASP's mean charges of an element differed by 0.01 e in the median, and by about 0.3 e at most, in perchlorates, where our DFT code's match a calculation with all the electrons."}, "notes": ["A Bader charge is not an oxidation state: in a salt it's usually smaller, and in an alloy it also counts how the atoms share the space.", "Our own script averages the atoms' charges, and gives any maximum of the density on a bond between two like atoms of a non-metal or metalloid to those atoms.", "Electrons between the atoms, as in an electride, count as an atom's unless the density has a maximum there."], "values": {"mean_charges_e": {"La": 1.11, "Ni": -1.11}, "mean_basin_volumes_Å3": {"La": 24.1, "Ni": 21.0}}, "structure": {"cell": {"a": 7.409, "b": 4.485, "c": 5.426}, "sites": [["La", "4c", 0.1793, 0.25, 0.1135], ["Ni", "4c", 0.0379, 0.25, 0.6107]], "relaxed_in": "r²SCAN", "starting_structure": "a calculated one from the Alexandria database"}, "ground_state": {"method": "r²SCAN", "program": "our DFT code", "energy_above_hull_meV_per_atom": 9, "magnetic_order": "none"}, "notes_on_the_results": {"notes": ["The remaining notes are on the crystal's structure and ground state.", "The crystal lies 9 meV per atom above another structure of this formula, one from the Materials Project in space group Cmcm."]}, "run_times": {"this_property": ["Our DFT code, r²SCAN single point with Bader charges (8 atoms, 480 k-points): 28 s on 4 vCPUs (AMD EPYC)."]}}